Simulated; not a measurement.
{"formula": "K4MnBr6", "space_group": "R-3c", "property": "electronic permittivity and Born charges", "method": {"name": "HSE06 perturbation theory, with the ions held, on the structure from r²SCAN+U+rVV10 (U = 1.7 eV on Mn), in its magnetic order", "program": "dft", "known_error": "In our tests of HSE06 on 15 magnetic insulators, beside four in which it gave no value or didn't finish, the electronic permittivity was typically 6% from the measured one, and no crystal's mean error was much over 10%, except in two compounds of Eu, whose values were 20 and 51% too high."}, "notes": ["The indices and the reflectance, at normal incidence, hold well below the gap and above the vibrations, and the polarisability is by Clausius and Mossotti's relation. A single permittivity is a mean over directions, and the single index and the reflectance follow from the mean electronic permittivity. The principal indices are listed lowest first, and the birefringence is their spread.", "Tensors have x along a and y in the plane of a and b, and a Born tensor is that of the atom at its site's listed position, with a row for each direction of the field. An element's sites are numbered in the structure's order.", "The structure's stability wasn't tested in HSE06.", "The remaining notes are on the crystal's structure and ground state.", "In our tests on five chlorides and bromides, the gap in r²SCAN with a U was up to 1.5 eV too narrow.", "r²SCAN+U+rVV10 can choose the wrong magnetic order, or give one to a crystal that really has none."], "caution": "Some of these results are doubtful; see the notes after them.", "structure": {"cell": {"a": 12.509, "c": 15.452}, "sites": [["K", "6a", 0, 0, 0.25], ["K", "18e", 0.3793, 0, 0.25], ["Mn", "6b", 0, 0, 0], ["Br", "36f", 0.0327, 0.1916, 0.3985]], "relaxed_in": "r²SCAN+U+rVV10 (U = 1.7 eV on Mn)", "starting_structure": "a calculated one from the Materials Project"}, "values": {"electronic_permittivity": 2.8, "refractive_index": 1.67, "principal_refractive_indices": [1.67, 1.674, 1.674], "birefringence": 0.004, "reflectance_below_the_gap": 0.063, "electronic_polarisability_Å3_per_formula_unit": 31.2, "electronic_permittivity_tensor": [[2.8, 0, 0], [0, 2.8, 0], [0, 0, 2.79]], "born_charges_e": [{"site": "K1", "mean": 1.11, "tensor": [[0.92, 0, 0], [0, 0.92, 0], [0, 0, 1.48]]}, {"site": "K2", "mean": 1.21, "tensor": [[1.18, 0, 0], [0, 1.33, 0.16], [0, 0.14, 1.12]]}, {"site": "Mn", "mean": 2.27, "tensor": [[2.27, 0.04, 0], [-0.04, 2.27, 0], [0, 0, 2.28]]}, {"site": "Br", "mean": -1.17, "tensor": [[-1.02, 0.17, -0.12], [0.13, -1.3, 0.25], [-0.12, 0.24, -1.19]]}]}, "ground_state": {"method": "r²SCAN+U+rVV10", "program": "dft", "energy_above_hull_meV_per_atom": 0, "magnetic_order": "antiferromagnetic", "kind_of_order_is_decided_in_this_method": false}, "notes_on_the_results": {"notes": ["Those differ slightly, which adds to the error of any difference between the runs, and can by itself fail a check.", "The field's k-mesh was a little too coarse. So HSE06's response is corrected by half of the change that PBEsol+U shows from that mesh to a converged one, since HSE06's electronic permittivity changed by about that share in our tests. Uncorrected, the mean electronic permittivity is 2.77.", "The remaining notes are on the crystal's structure and ground state.", "The magnetic order is undecided, since the lowest states are too close to rank with confidence. The spins lie 7.7 Å or more apart and hardly couple, so they would be paramagnetic at all but the lowest temperatures.", "The gap depends on the order: in r²SCAN+U+rVV10 and on the same k-points, another state, with a net moment of 5.0 μB per formula unit, has a gap that is 0.19 eV narrower."]}, "run_times": {"this_property": ["HSE06 single point (22 atoms, 4 k-points, spin-polarised): 22 s on 16 vCPUs (AMD EPYC).", "HSE06 DFPT permittivity and Born charges with their ground state (22 atoms, 4 k-points, spin-polarised): 15 min on 32 vCPUs (AMD EPYC).", "PBEsol+U single point (22 atoms, 3×3×3 k-mesh, spin-polarised): 20 s on 4 vCPUs (AMD EPYC).", "PBEsol+U single point (22 atoms, 54 k-points, spin-polarised): 10 s on 16 vCPUs (AMD EPYC).", "PBEsol+U single point with band energies, 2 runs (22 atoms, 54 k-points, spin-polarised): 18 s (bands at 26 k-points) and 24 s (bands at 34 k-points) on 16 vCPUs (AMD EPYC).", "PBEsol+U DFPT permittivity and Born charges with their ground state (22 atoms, 4 k-points, spin-polarised): 68 s on 16 vCPUs (AMD EPYC).", "PBEsol+U DFPT permittivity and Born charges with their ground state (22 atoms, 3×3×3 k-mesh, further k-points of its own for the field's response, spin-polarised): 43 s on 16 vCPUs (AMD EPYC).", "Together these used 8.9 vCPU-hours."]}}